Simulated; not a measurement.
{"formula": "C8H9N3S", "space_group": "P2_1", "property": "electric field gradients and quadrupole couplings", "method": {"name": "r²SCAN+rVV10", "program": "dft", "known_error": "In our tests on 74 crystals, 83 quadrupole couplings of various elements lay typically 10% from the measured ones, and within 25% four times in five, though small ones can be far off."}, "notes": ["The gradients are for atoms at rest. Vzz is the tensor's principal value of largest size. A coupling is the size of eQVzz/h, for the isotope's tabulated quadrupole moment Q (Stone, IAEA, INDC(NDS)-0833, 2021). A site's number counts its element's sites in the structure's order.", "Our tests had no ²H, and no ¹⁴N in a molecule. Where water or a CH₃, NH₃ or NH₄ group turns, a measured coupling is an average, and can be far smaller.", "The remaining notes are on the crystal's structure and ground state.", "In a crystal of molecules, the gap in r²SCAN+rVV10 was typically 35 to 45% narrower than by G₀W₀ in our tests."], "caution": "Some of these results are doubtful; see the notes after them.", "structure": {"cell": {"a": 3.831, "b": 7.248, "c": 13.902, "beta": 92.13}, "sites": [["C", "2a", 0.0228, 0, 0.1353], ["C", "2a", 0.0583, 0.0703, 0.228], ["C", "2a", 0.0584, 0.7488, 0.7488], ["C", "2a", 0.1314, 0.6125, 0.935], ["C", "2a", 0.149, 0.1667, 0.3948], ["C", "2a", 0.2172, 0.8609, 0.82], ["C", "2a", 0.2502, 0.7888, 0.9126], ["C", "2a", 0.3484, 0.0492, 0.7955], ["H", "2a", 0.1151, 0.8631, 0.1182], ["H", "2a", 0.1579, 0.5619, 1.0083], ["H", "2a", 0.1536, 0.1285, 0.7535], ["H", "2a", 0.2769, 0.305, 0.5152], ["H", "2a", 0.3115, 0.5952, 0.4528], ["H", "2a", 0.3747, 0.8724, 0.9687], ["H", "2a", 0.3442, 0.9775, 0.5863], ["H", "2a", 0.4189, 0.127, 0.8606], ["H", "2a", 0.421, 0.5397, 0.2484], ["N", "2a", 0.0032, 0.8, 0.6537], ["N", "2a", 0.2239, 0.1741, 0.4913], ["N", "2a", 0.4541, 0.0367, 0.528], ["S", "2a", 0.2437, 0.9658, 0.3305]], "relaxed_in": "r²SCAN+rVV10", "starting_structure": "a measured one from the Crystallography Open Database"}, "values": {"sites": {"C1": {"Vzz_1e21_V_per_m2": 2.19, "asymmetry": 0.29}, "C2": {"Vzz_1e21_V_per_m2": -2.4, "asymmetry": 0.35}, "C3": {"Vzz_1e21_V_per_m2": -2.16, "asymmetry": 0.3}, "C4": {"Vzz_1e21_V_per_m2": 2.4, "asymmetry": 0.16}, "C5": {"Vzz_1e21_V_per_m2": -1.95, "asymmetry": 0.52}, "C6": {"Vzz_1e21_V_per_m2": 2.31, "asymmetry": 0.46}, "C7": {"Vzz_1e21_V_per_m2": 2.51, "asymmetry": 0.16}, "C8": {"Vzz_1e21_V_per_m2": 0.65, "asymmetry": 0.14}, "H1": {"Vzz_1e21_V_per_m2": 2.94, "asymmetry": 0.07, "isotope": "2H", "quadrupole_coupling_size_MHz": 0.203, "highest_NQR_line_MHz": 0.156}, "H2": {"Vzz_1e21_V_per_m2": 2.89, "asymmetry": 0.07, "isotope": "2H", "quadrupole_coupling_size_MHz": 0.2, "highest_NQR_line_MHz": 0.153}, "H3": {"Vzz_1e21_V_per_m2": 2.79, "asymmetry": 0.03, "isotope": "2H", "quadrupole_coupling_size_MHz": 0.193, "highest_NQR_line_MHz": 0.146}, "H4": {"Vzz_1e21_V_per_m2": 3.12, "asymmetry": 0.23, "isotope": "2H", "quadrupole_coupling_size_MHz": 0.216, "highest_NQR_line_MHz": 0.174}, "H5": {"Vzz_1e21_V_per_m2": 3.36, "asymmetry": 0.18, "isotope": "2H", "quadrupole_coupling_size_MHz": 0.232, "highest_NQR_line_MHz": 0.185}, "H6": {"Vzz_1e21_V_per_m2": 2.87, "asymmetry": 0.08, "isotope": "2H", "quadrupole_coupling_size_MHz": 0.198, "highest_NQR_line_MHz": 0.153}, "H7": {"Vzz_1e21_V_per_m2": 3.12, "asymmetry": 0.19, "isotope": "2H", "quadrupole_coupling_size_MHz": 0.216, "highest_NQR_line_MHz": 0.172}, "H8": {"Vzz_1e21_V_per_m2": 2.82, "asymmetry": 0.03, "isotope": "2H", "quadrupole_coupling_size_MHz": 0.195, "highest_NQR_line_MHz": 0.148}, "H9": {"Vzz_1e21_V_per_m2": 2.76, "asymmetry": 0.02, "isotope": "2H", "quadrupole_coupling_size_MHz": 0.191, "highest_NQR_line_MHz": 0.144}, "N1": {"Vzz_1e21_V_per_m2": -5.92, "asymmetry": 0.65, "Vzz_axis": "at 56° to its shortest bond (to C)", "isotope": "14N", "quadrupole_coupling_size_MHz": 2.93, "highest_NQR_line_MHz": 2.68}, "N2": {"Vzz_1e21_V_per_m2": -10.9, "asymmetry": 0.51, "Vzz_axis": "at 70° to the line to its nearest atom, an H", "isotope": "14N", "quadrupole_coupling_size_MHz": 5.39, "highest_NQR_line_MHz": 4.73}, "N3": {"Vzz_1e21_V_per_m2": -11.2, "asymmetry": 0.86, "Vzz_axis": "at 65° to the line to its nearest atom, an H", "isotope": "14N", "quadrupole_coupling_size_MHz": 5.53, "highest_NQR_line_MHz": 5.34}, "S": {"Vzz_1e21_V_per_m2": 17.4, "asymmetry": 0.95, "isotope": "33S", "quadrupole_coupling_size_MHz": 29.2, "highest_NQR_line_MHz": 16.6}}}, "ground_state": {"method": "r²SCAN+rVV10", "program": "dft", "energy_above_hull_meV_per_atom": 202, "magnetic_order": "none"}, "notes_on_the_results": {"notes": ["By Löwdin's projections, N1's p orbital along the axis of Vzz holds 1.54 electrons, and the two across it 1.22 each on average; N2's p orbital along the axis of Vzz holds 1.66 electrons, and the two across it 1.15 each on average; N3's p orbital along the axis of Vzz holds 1.76 electrons, and the two across it 1.18 each on average. These counts move charge from anions to cations, so they compare only between sites with like neighbours, and to about 0.03 electron. In our tests such counts followed large changes of a gradient, but not always those of about 10%.", "Where the asymmetry is near 1, Vzz's sign and axis say little."]}, "run_times": {"this_property": ["r²SCAN+rVV10 single point with electric field gradients (42 atoms, 112 k-points): 34 s on 16 vCPUs (Intel Xeon).", "r²SCAN+rVV10 single point (42 atoms, 112 k-points): 30 s on 16 vCPUs (Intel Xeon).", "Together these used 17 vCPU-minutes."]}}